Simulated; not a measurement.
{"formula": "ZnS", "space_group": "P3m1", "property": "electric field gradients and quadrupole couplings", "method": {"name": "r²SCAN", "program": "dft", "known_error": "In our tests on 74 crystals, 83 quadrupole couplings of various elements lay typically 10% from the measured ones, and within 25% four times in five, though small ones can be far off."}, "notes": ["The gradients are for atoms at rest. Vzz is the tensor's principal value of largest size. A coupling is the size of eQVzz/h, for the isotope's tabulated quadrupole moment Q (Stone, IAEA, INDC(NDS)-0833, 2021). A site's number counts its element's sites in the structure's order.", "The remaining notes are on the crystal's structure and ground state.", "The gap in r²SCAN is typically 20 to 30% too narrow, by our tests."], "values": {"sites": {"Zn1": {"Vzz_1e21_V_per_m2": 0.023, "asymmetry": 0.0, "Vzz_axis": "along c (towards a neighbouring S)", "isotope": "67Zn", "quadrupole_coupling_size_MHz": 0.067, "highest_NQR_line_MHz": 0.02}, "Zn2": {"Vzz_1e21_V_per_m2": 0.039, "asymmetry": 0.0, "Vzz_axis": "along c (towards a neighbouring S)", "isotope": "67Zn", "quadrupole_coupling_size_MHz": 0.115, "highest_NQR_line_MHz": 0.034}, "Zn3": {"Vzz_1e21_V_per_m2": 0.008, "asymmetry": 0.0, "Vzz_axis": "along c (towards a neighbouring S)", "isotope": "67Zn", "quadrupole_coupling_size_MHz": 0.024, "highest_NQR_line_MHz": 0.007}, "Zn4": {"Vzz_1e21_V_per_m2": -0.077, "asymmetry": 0.0, "Vzz_axis": "along c (towards a neighbouring S)", "isotope": "67Zn", "quadrupole_coupling_size_MHz": 0.226, "highest_NQR_line_MHz": 0.068}, "Zn5": {"Vzz_1e21_V_per_m2": 0.013, "asymmetry": 0.0, "Vzz_axis": "along c (towards a neighbouring S)", "isotope": "67Zn", "quadrupole_coupling_size_MHz": 0.039, "highest_NQR_line_MHz": 0.012}, "Zn6": {"Vzz_1e21_V_per_m2": 0.02, "asymmetry": 0.0, "Vzz_axis": "along c (towards a neighbouring S)", "isotope": "67Zn", "quadrupole_coupling_size_MHz": 0.059, "highest_NQR_line_MHz": 0.018}, "Zn7": {"Vzz_1e21_V_per_m2": 0.037, "asymmetry": 0.0, "Vzz_axis": "along c (towards a neighbouring S)", "isotope": "67Zn", "quadrupole_coupling_size_MHz": 0.108, "highest_NQR_line_MHz": 0.032}, "Zn8": {"Vzz_1e21_V_per_m2": -0.083, "asymmetry": 0.0, "Vzz_axis": "along c (towards a neighbouring S)", "isotope": "67Zn", "quadrupole_coupling_size_MHz": 0.246, "highest_NQR_line_MHz": 0.074}, "Zn9": {"Vzz_1e21_V_per_m2": 0.01, "asymmetry": 0.0, "Vzz_axis": "along c (towards a neighbouring S)", "isotope": "67Zn", "quadrupole_coupling_size_MHz": 0.03, "highest_NQR_line_MHz": 0.009}, "Zn10": {"Vzz_1e21_V_per_m2": 0.028, "asymmetry": 0.0, "Vzz_axis": "along c (towards a neighbouring S)", "isotope": "67Zn", "quadrupole_coupling_size_MHz": 0.081, "highest_NQR_line_MHz": 0.024}, "Zn11": {"Vzz_1e21_V_per_m2": 0.047, "asymmetry": 0.0, "Vzz_axis": "along c (towards a neighbouring S)", "isotope": "67Zn", "quadrupole_coupling_size_MHz": 0.137, "highest_NQR_line_MHz": 0.041}, "Zn12": {"Vzz_1e21_V_per_m2": 0.008, "asymmetry": 0.0, "Vzz_axis": "along c (towards a neighbouring S)", "isotope": "67Zn", "quadrupole_coupling_size_MHz": 0.023, "highest_NQR_line_MHz": 0.007}, "Zn13": {"Vzz_1e21_V_per_m2": -0.088, "asymmetry": 0.0, "Vzz_axis": "along c (towards a neighbouring S)", "isotope": "67Zn", "quadrupole_coupling_size_MHz": 0.258, "highest_NQR_line_MHz": 0.077}, "Zn14": {"Vzz_1e21_V_per_m2": -0.084, "asymmetry": 0.0, "Vzz_axis": "along c (towards a neighbouring S)", "isotope": "67Zn", "quadrupole_coupling_size_MHz": 0.247, "highest_NQR_line_MHz": 0.074}, "Zn15": {"Vzz_1e21_V_per_m2": 0.011, "asymmetry": 0.0, "Vzz_axis": "along c (towards a neighbouring S)", "isotope": "67Zn", "quadrupole_coupling_size_MHz": 0.033, "highest_NQR_line_MHz": 0.01}, "Zn16": {"Vzz_1e21_V_per_m2": 0.01, "asymmetry": 0.0, "Vzz_axis": "along c (towards a neighbouring S)", "isotope": "67Zn", "quadrupole_coupling_size_MHz": 0.028, "highest_NQR_line_MHz": 0.009}, "Zn17": {"Vzz_1e21_V_per_m2": 0.018, "asymmetry": 0.0, "Vzz_axis": "along c (towards a neighbouring S)", "isotope": "67Zn", "quadrupole_coupling_size_MHz": 0.052, "highest_NQR_line_MHz": 0.015}, "Zn18": {"Vzz_1e21_V_per_m2": 0.005, "asymmetry": 0.0, "Vzz_axis": "along c (towards a neighbouring S)", "isotope": "67Zn", "quadrupole_coupling_size_MHz": 0.015, "highest_NQR_line_MHz": 0.005}, "Zn19": {"Vzz_1e21_V_per_m2": 0.026, "asymmetry": 0.0, "Vzz_axis": "along c (towards a neighbouring S)", "isotope": "67Zn", "quadrupole_coupling_size_MHz": 0.077, "highest_NQR_line_MHz": 0.023}, "Zn20": {"Vzz_1e21_V_per_m2": 0.037, "asymmetry": 0.0, "Vzz_axis": "along c (towards a neighbouring S)", "isotope": "67Zn", "quadrupole_coupling_size_MHz": 0.108, "highest_NQR_line_MHz": 0.032}, "S1": {"Vzz_1e21_V_per_m2": 0.078, "asymmetry": 0.0, "isotope": "33S", "quadrupole_coupling_size_MHz": 0.131, "highest_NQR_line_MHz": 0.066}, "S2": {"Vzz_1e21_V_per_m2": 0.018, "asymmetry": 0.0, "isotope": "33S", "quadrupole_coupling_size_MHz": 0.031, "highest_NQR_line_MHz": 0.015}, "S3": {"Vzz_1e21_V_per_m2": 0.01, "asymmetry": 0.0, "isotope": "33S", "quadrupole_coupling_size_MHz": 0.017, "highest_NQR_line_MHz": 0.009}, "S4": {"Vzz_1e21_V_per_m2": 0.2, "asymmetry": 0.0, "isotope": "33S", "quadrupole_coupling_size_MHz": 0.337, "highest_NQR_line_MHz": 0.168}, "S5": {"Vzz_1e21_V_per_m2": 0.011, "asymmetry": 0.0, "isotope": "33S", "quadrupole_coupling_size_MHz": 0.019, "highest_NQR_line_MHz": 0.009}, "S6": {"Vzz_1e21_V_per_m2": 0.08, "asymmetry": 0.0, "isotope": "33S", "quadrupole_coupling_size_MHz": 0.133, "highest_NQR_line_MHz": 0.067}, "S7": {"Vzz_1e21_V_per_m2": 0.012, "asymmetry": 0.0, "isotope": "33S", "quadrupole_coupling_size_MHz": 0.02, "highest_NQR_line_MHz": 0.01}, "S8": {"Vzz_1e21_V_per_m2": 0.2, "asymmetry": 0.0, "isotope": "33S", "quadrupole_coupling_size_MHz": 0.336, "highest_NQR_line_MHz": 0.168}, "S9": {"Vzz_1e21_V_per_m2": 0.011, "asymmetry": 0.0, "isotope": "33S", "quadrupole_coupling_size_MHz": 0.019, "highest_NQR_line_MHz": 0.009}, "S10": {"Vzz_1e21_V_per_m2": 0.079, "asymmetry": 0.0, "isotope": "33S", "quadrupole_coupling_size_MHz": 0.133, "highest_NQR_line_MHz": 0.066}, "S11": {"Vzz_1e21_V_per_m2": 0.018, "asymmetry": 0.0, "isotope": "33S", "quadrupole_coupling_size_MHz": 0.031, "highest_NQR_line_MHz": 0.015}, "S12": {"Vzz_1e21_V_per_m2": 0.01, "asymmetry": 0.0, "isotope": "33S", "quadrupole_coupling_size_MHz": 0.017, "highest_NQR_line_MHz": 0.008}, "S13": {"Vzz_1e21_V_per_m2": 0.2, "asymmetry": 0.0, "isotope": "33S", "quadrupole_coupling_size_MHz": 0.336, "highest_NQR_line_MHz": 0.168}, "S14": {"Vzz_1e21_V_per_m2": 0.199, "asymmetry": 0.0, "isotope": "33S", "quadrupole_coupling_size_MHz": 0.334, "highest_NQR_line_MHz": 0.167}, "S15": {"Vzz_1e21_V_per_m2": 0.011, "asymmetry": 0.0, "isotope": "33S", "quadrupole_coupling_size_MHz": 0.018, "highest_NQR_line_MHz": 0.009}, "S16": {"Vzz_1e21_V_per_m2": 0.006, "asymmetry": 0.0, "isotope": "33S", "quadrupole_coupling_size_MHz": 0.0092, "highest_NQR_line_MHz": 0.0046}, "S17": {"Vzz_1e21_V_per_m2": 0.01, "asymmetry": 0.0, "isotope": "33S", "quadrupole_coupling_size_MHz": 0.017, "highest_NQR_line_MHz": 0.009}, "S18": {"Vzz_1e21_V_per_m2": 0.007, "asymmetry": 0.0, "isotope": "33S", "quadrupole_coupling_size_MHz": 0.011, "highest_NQR_line_MHz": 0.006}, "S19": {"Vzz_1e21_V_per_m2": 0.077, "asymmetry": 0.0, "isotope": "33S", "quadrupole_coupling_size_MHz": 0.13, "highest_NQR_line_MHz": 0.065}, "S20": {"Vzz_1e21_V_per_m2": 0.012, "asymmetry": 0.0, "isotope": "33S", "quadrupole_coupling_size_MHz": 0.02, "highest_NQR_line_MHz": 0.01}}}, "structure": {"cell": {"a": 3.81, "c": 62.276}, "sites": [["Zn", "1a", 0, 0, 0], ["Zn", "1a", 0, 0, 0.1001], ["Zn", "1a", 0, 0, 0.25], ["Zn", "1a", 0, 0, 0.4], ["Zn", "1a", 0, 0, 0.55], ["Zn", "1a", 0, 0, 0.6999], ["Zn", "1a", 0, 0, 0.8], ["Zn", "1b", "1/3", "2/3", 0.05], ["Zn", "1b", "1/3", "2/3", 0.2], ["Zn", "1b", "1/3", "2/3", 0.35], ["Zn", "1b", "1/3", "2/3", 0.4501], ["Zn", "1b", "1/3", "2/3", 0.6], ["Zn", "1b", "1/3", "2/3", 0.75], ["Zn", "1b", "1/3", "2/3", 0.9], ["Zn", "1c", "2/3", "1/3", 0.1501], ["Zn", "1c", "2/3", "1/3", 0.3], ["Zn", "1c", "2/3", "1/3", 0.5], ["Zn", "1c", "2/3", "1/3", 0.65], ["Zn", "1c", "2/3", "1/3", 0.85], ["Zn", "1c", "2/3", "1/3", 0.95], ["S", "1a", 0, 0, 0.0375], ["S", "1a", 0, 0, 0.1376], ["S", "1a", 0, 0, 0.2875], ["S", "1a", 0, 0, 0.4375], ["S", "1a", 0, 0, 0.5875], ["S", "1a", 0, 0, 0.7374], ["S", "1a", 0, 0, 0.8375], ["S", "1b", "1/3", "2/3", 0.0876], ["S", "1b", "1/3", "2/3", 0.2375], ["S", "1b", "1/3", "2/3", 0.3874], ["S", "1b", "1/3", "2/3", 0.4875], ["S", "1b", "1/3", "2/3", 0.6375], ["S", "1b", "1/3", "2/3", 0.7875], ["S", "1b", "1/3", "2/3", 0.9375], ["S", "1c", "2/3", "1/3", 0.1875], ["S", "1c", "2/3", "1/3", 0.3375], ["S", "1c", "2/3", "1/3", 0.5375], ["S", "1c", "2/3", "1/3", 0.6874], ["S", "1c", "2/3", "1/3", 0.8874], ["S", "1c", "2/3", "1/3", 0.9875]], "relaxed_in": "r²SCAN", "starting_structure": "a calculated one from the Materials Project"}, "ground_state": {"method": "r²SCAN", "program": "dft", "energy_above_hull_meV_per_atom": 0, "magnetic_order": "none"}, "run_times": {"this_property": ["r²SCAN single point with electric field gradients (40 atoms, 100 k-points): 30 s on 16 vCPUs (AMD EPYC)."]}}